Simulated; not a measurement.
{"formula": "DyCoO3", "space_group": "Pnma", "property": "phonon spectrum", "method": {"name": "harmonic phonons by finite displacements in r²SCAN+U", "program": "Our DFT code for the forces and phonopy 4.13 for the interpolation, with our own scripts for the force constants and sums", "known_error": "In our tests of r²SCAN on insulators without moments, the highest optical frequency at Γ, without any longitudinal shift, was typically 1.3% from the measured one (91 crystals) and the entropy at 298 K 1.2% (62), with nine in ten within about 6 and 4%, but one soft polar mode was 30% too low."}, "notes": ["The force constants are from frozen waves at 8 distinct wavevectors, on a superlattice that is at least 10 Å across.", "The LO–TO splitting is from Born charges and ε∞ found by perturbation theory in our DFT code with r²SCAN+U.", "The optical frequencies at Γ are without the shift of the longitudinal modes.", "The sums over the modes are given whether or not the crystal survives to each temperature, and leave out anharmonicity and thermal expansion.", "The sums also lack the part of the 4f electrons that are held in the core.", "An instability between the calculated wavevectors could be missed, as could a weak one to a uniform strain.", "The Debye temperature is that of a Debye spectrum with the same mean frequency, and can lie far from the usual one, which rests on the sound waves.", "The dispersion's lines are in the reciprocal axes of the conventional cell, and run from Γ up to the wave that doubles the primitive cell. A point with * is interpolated, which is least sure for the lowest branches, and can make a real mode imaginary. At ζ = 0 the longitudinal modes have their shift for that direction.", "Wavevectors q are in the reciprocal axes of the conventional cell.", "Our tests of these vibrations against measurement had no crystal with a partly filled 4f shell in the core.", "The remaining notes are on the crystal's structure and ground state.", "Dy is calculated as trivalent, with its 4f electrons held in the core, so their moment and levels are left out. Its PAW file is pslibrary's, regenerated with an added f projector that was set by agreement with VASP.", "In a compound of low-spin Fe, Co or Ni without moments, the gap in r²SCAN+U can be too wide as well as too narrow."], "caution": "The crystal's structure or ground state is in some doubt; see the notes after the results.", "values": {"has_imaginary_modes": false, "highest_frequency_cm-1": 694, "optical_frequencies_at_gamma_cm-1": [99, 111, 111, 132, 144, 146, 150, 170, 171, 189, 194, 199, 212, 217, 259, 281, 292, 293, 317, 318, 324, 328, 340, 342, 351, 356, 357, 362, 374, 381, 421, 430, 430, 437, 457, 505, 517, 521, 523, 524, 533, 535, 539, 543, 550, 561, 565, 578, 580, 584, 590, 592, 596, 596, 658, 673, 686], "highest_longitudinal_frequency_at_gamma_cm-1": 694, "frequencies_at_zone_boundary_cm-1": {"q = (0, 1/2, 0)": [71, 71, 80, 80, 124, 124, 126, 126, 145, 145, 159, 159, 193, 193, 210, 210, 251, 251, 289, 289, 306, 306, 306, 306, 333, 333, 341, 341, 367, 367, 372, 372, 415, 415, 440, 440, 442, 442, 517, 517, 521, 521, 521, 521, 545, 545, 550, 550, 566, 566, 571, 571, 584, 584, 599, 599, 678, 678, 686, 686], "q = (1/2, 0, 1/2)": [80, 80, 96, 96, 114, 114, 122, 122, 132, 132, 167, 167, 205, 205, 221, 221, 263, 263, 280, 280, 281, 281, 284, 284, 314, 314, 331, 331, 381, 381, 384, 384, 412, 412, 455, 455, 456, 456, 466, 466, 521, 521, 528, 528, 550, 550, 557, 557, 565, 565, 592, 592, 594, 594, 602, 602, 650, 650, 679, 679], "q = (1/2, 1/2, 1/2)": [90, 90, 90, 90, 110, 110, 110, 110, 148, 148, 148, 148, 238, 238, 238, 238, 269, 269, 269, 269, 276, 276, 276, 276, 315, 315, 315, 315, 394, 394, 394, 394, 416, 416, 416, 416, 472, 472, 472, 472, 521, 521, 521, 521, 549, 549, 549, 549, 582, 582, 582, 582, 600, 600, 600, 600, 674, 674, 674, 674], "q = (0, 0, 1/2)": [94, 94, 95, 95, 106, 106, 131, 131, 134, 134, 151, 151, 211, 211, 248, 248, 260, 260, 267, 267, 287, 287, 300, 300, 329, 329, 332, 332, 356, 356, 362, 362, 424, 424, 442, 442, 469, 469, 482, 482, 514, 514, 526, 526, 550, 550, 567, 567, 588, 588, 589, 589, 592, 592, 596, 596, 663, 663, 685, 685], "q = (1/2, 1/2, 0)": [96, 96, 96, 96, 111, 111, 111, 111, 146, 146, 146, 146, 244, 244, 244, 244, 265, 265, 265, 265, 284, 284, 284, 284, 314, 314, 314, 314, 383, 383, 383, 383, 421, 421, 421, 421, 490, 490, 490, 490, 522, 522, 522, 522, 563, 563, 563, 563, 577, 577, 577, 577, 592, 592, 592, 592, 684, 684, 684, 684], "q = (1/2, 0, 0)": [96, 96, 97, 97, 117, 117, 130, 130, 138, 138, 138, 138, 201, 201, 250, 250, 258, 258, 258, 258, 297, 297, 300, 300, 318, 318, 325, 325, 373, 373, 377, 377, 394, 394, 447, 447, 470, 470, 511, 511, 525, 525, 538, 538, 539, 539, 569, 569, 576, 576, 586, 586, 588, 588, 591, 591, 666, 666, 681, 681], "q = (0, 1/2, 1/2)": [97, 97, 112, 112, 112, 112, 121, 121, 134, 134, 139, 139, 243, 243, 251, 251, 256, 256, 274, 274, 282, 282, 285, 285, 311, 311, 344, 344, 354, 354, 368, 368, 425, 425, 434, 434, 472, 472, 485, 485, 516, 516, 521, 521, 556, 556, 560, 560, 584, 584, 585, 585, 595, 595, 607, 607, 680, 680, 683, 683]}, "dispersion_cm-1": {"(ζ, 0, 0)": {"ζ = 0": [0, 0, 0, 99, 111, 111, 134, 144, 146, 150, 170, 171, 189, 194, 199, 217, 227, 259, 281, 292, 293, 317, 318, 326, 328, 340, 342, 351, 356, 357, 362, 374, 383, 421, 431, 437, 457, 473, 505, 517, 521, 523, 533, 535, 539, 543, 546, 550, 565, 578, 580, 581, 584, 590, 591, 596, 658, 673, 678, 686], "ζ = 1/4*": [57, 57, 81, 102, 110, 116, 130, 137, 141, 145, 155, 158, 192, 208, 213, 226, 243, 246, 280, 283, 296, 301, 314, 316, 317, 331, 337, 339, 363, 365, 369, 380, 387, 409, 433, 446, 455, 495, 496, 514, 522, 524, 530, 537, 543, 546, 554, 558, 573, 576, 578, 579, 589, 591, 591, 598, 660, 674, 674, 686], "ζ = 1/2": [96, 96, 97, 97, 117, 117, 130, 130, 138, 138, 138, 138, 201, 201, 250, 250, 258, 258, 258, 258, 297, 297, 300, 300, 318, 318, 325, 325, 373, 373, 377, 377, 394, 394, 447, 447, 470, 470, 511, 511, 525, 525, 538, 538, 539, 539, 569, 569, 576, 576, 586, 586, 588, 588, 591, 591, 666, 666, 681, 681]}, "(0, ζ, 0)": {"ζ = 0": [0, 0, 0, 99, 111, 111, 132, 144, 146, 150, 170, 171, 189, 199, 212, 217, 228, 259, 281, 292, 293, 317, 318, 324, 328, 340, 342, 355, 356, 362, 374, 381, 388, 421, 430, 431, 437, 457, 505, 517, 521, 523, 524, 535, 536, 543, 545, 550, 561, 565, 578, 580, 584, 591, 595, 596, 658, 673, 686, 694], "ζ = 1/4*": [38, 43, 75, 94, 104, 113, 131, 138, 146, 151, 163, 167, 190, 197, 211, 214, 234, 273, 276, 290, 291, 308, 315, 323, 326, 335, 345, 355, 359, 368, 368, 377, 400, 425, 428, 435, 440, 453, 510, 517, 520, 522, 523, 531, 538, 544, 552, 554, 555, 562, 575, 579, 584, 590, 596, 598, 664, 678, 686, 692], "ζ = 1/2": [71, 71, 80, 80, 124, 124, 126, 126, 145, 145, 159, 159, 193, 193, 210, 210, 251, 251, 289, 289, 306, 306, 306, 306, 333, 333, 341, 341, 367, 367, 372, 372, 415, 415, 440, 440, 442, 442, 517, 517, 521, 521, 521, 521, 545, 545, 550, 550, 566, 566, 571, 571, 584, 584, 599, 599, 678, 678, 686, 686]}, "(0, 0, ζ)": {"ζ = 0": [0, 0, 0, 99, 111, 111, 132, 144, 146, 150, 170, 171, 194, 199, 212, 217, 223, 259, 281, 292, 293, 317, 324, 327, 328, 342, 351, 355, 356, 357, 362, 380, 381, 421, 430, 431, 437, 457, 505, 517, 521, 523, 524, 533, 539, 543, 550, 561, 565, 571, 578, 584, 590, 591, 595, 596, 658, 669, 673, 686], "ζ = 1/4*": [52, 60, 91, 97, 106, 115, 131, 137, 142, 142, 149, 165, 196, 220, 227, 228, 235, 246, 277, 282, 297, 305, 317, 325, 326, 331, 334, 345, 357, 358, 365, 373, 396, 430, 430, 440, 449, 453, 503, 507, 514, 521, 523, 524, 547, 548, 556, 562, 576, 580, 581, 589, 591, 592, 595, 598, 659, 667, 676, 688], "ζ = 1/2": [94, 94, 95, 95, 106, 106, 131, 131, 134, 134, 151, 151, 211, 211, 248, 248, 260, 260, 267, 267, 287, 287, 300, 300, 329, 329, 332, 332, 356, 356, 362, 362, 424, 424, 442, 442, 469, 469, 482, 482, 514, 514, 526, 526, 550, 550, 567, 567, 588, 588, 589, 589, 592, 592, 596, 596, 663, 663, 685, 685]}}, "density_of_states": {"bin_width_cm-1": 40, "percent_of_modes": [0, 1, 9, 9, 1, 5, 7, 9, 5, 7, 5, 5, 5, 10, 14, 1, 4, 3]}, "mean_frequency_cm-1": 378, "mean_frequency_by_element_cm-1": {"Dy": 142, "Co": 329, "O": 472}, "debye_temperature_of_the_mean_frequency_K": 725, "widest_gap_cm-1": 43, "branch_groups": [{"branches": 12, "range_cm-1": [0, 171], "kinetic_energy_percent": {"Dy": 87}}, {"branches": 44, "range_cm-1": [189, 607], "kinetic_energy_percent": {"O": 71, "Co": 25}}, {"branches": 4, "range_cm-1": [650, 694], "kinetic_energy_percent": {"O": 93}}], "zero_point_energy_meV_per_atom": 70.2, "vibrational_free_energy_meV_per_atom": {"50 K": 70, "100 K": 69, "200 K": 61, "298 K": 47, "600 K": -33, "1000 K": -195}, "vibrational_entropy_J_per_K_mol_atoms": {"50 K": 1.0, "100 K": 3.9, "200 K": 11.0, "298 K": 17.6, "600 K": 32.4, "1000 K": 44.5}, "isochoric_heat_capacity_J_per_K_mol_atoms": {"50 K": 2.4, "100 K": 6.6, "200 K": 14.2, "298 K": 18.6, "600 K": 23.0, "1000 K": 24.2}, "isochoric_specific_heat_at_298_K_J_per_g_K": 0.345, "mean_on_site_force_constant_N_per_m": {"Dy": 248, "Co": 431, "O": 229}, "rms_displacement_along_one_axis_at_298_K_Å": {"Dy": 0.06, "Co": 0.05, "O": 0.067}, "rms_displacement_along_one_axis_at_0_K_Å": {"Dy": 0.029, "Co": 0.032, "O": 0.051}, "rms_displacement_by_axis_at_298_K_Å": {"Dy": {"a": 0.058, "b": 0.059, "c": 0.062}, "Co": {"a": 0.05, "b": 0.049, "c": 0.051}, "O": {"a": 0.068, "b": 0.067, "c": 0.067}}}, "structure": {"cell": {"a": 5.402, "b": 7.362, "c": 5.132}, "sites": [["Dy", "4c", 0.0687, 0.25, 0.4818], ["Co", "4a", 0, 0, 0], ["O", "4c", 0.4749, 0.25, 0.5963], ["O", "8d", 0.2004, 0.5489, 0.6955]], "relaxed_in": "r²SCAN+U (U = 2.3 eV on Co)", "starting_structure": "a measured one from the Crystallography Open Database"}, "ground_state": {"method": "r²SCAN+U", "program": "our DFT code", "energy_above_hull_meV_per_atom": 0, "magnetic_order_without_4f_moments": "none"}, "notes_on_the_results": {"notes": ["The zone's boundary is listed only where a wave doubles the cell. The softest mode there has 72% of its kinetic energy on Dy, 15% on Co and 13% on O, and moves the atoms mostly along c. Dy moves furthest.", "The remaining notes are on the crystal's structure and ground state.", "Learned potentials relaxed some other structures of this formula and put them higher, and DFT didn't calculate them, so one may still be lower."]}, "run_times": {"this_property": ["Our DFT code, r²SCAN+U single point (20 atoms, 192 k-points): 40 s on 4 vCPUs (AMD EPYC).", "Our DFT code, r²SCAN+U single point, 80 runs: from 26 s (20 atoms, 192 k-points) to 2.0 min (40 atoms, 96 k-points) on 16 vCPUs, summing to 88 min.", "Our DFT code, r²SCAN+U DFPT permittivity and Born charges with their ground state (20 atoms, 72 k-points, 288-point k-mesh for the field's response in a reduced basis): 2.7 min on 16 vCPUs (AMD EPYC).", "phonopy, phonon spectrum and thermal properties from given force constants (20 atoms): 4 s on 4 vCPUs (AMD EPYC).", "phonopy, phonon density of states from given force constants (20 atoms): 2 s on 4 vCPUs (AMD EPYC).", "phonopy, phonon dispersion from given force constants (20 atoms): 1 s on 4 vCPUs (AMD EPYC).", "Together these used 24 vCPU-hours."]}}